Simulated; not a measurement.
{"formula": "Al2GeTe4", "space_group": "I-4", "property": "dielectric response", "method": {"name": "r²SCAN perturbation theory for the field, and r²SCAN+rVV10 finite displacements for the vibrations, at 0 K", "program": "dft", "known_error": "In our tests against measurements, in r²SCAN, electronic permittivities of main-group and closed-shell compounds were typically 4% too high (65 crystals), and static ones under 20 were 4% off (85, mostly measured at room temperature)."}, "notes": ["In our tests on crystals that have gaps under 1.5 eV and no Pb or Bi, the electronic permittivity was up to 40% off.", "The indices and the reflectance, at normal incidence, hold well below the gap and above the vibrations, and the polarisability is by Clausius and Mossotti's relation. A single permittivity is a mean over directions, and the single index and the reflectance follow from the mean electronic permittivity. The principal indices are listed lowest first, and the birefringence is their spread.", "Tensors have x along a and y in the plane of a and b, and a Born tensor is that of the atom at its site's listed position, with a row for each direction of the field. An element's sites are numbered in the structure's order.", "The listed frequencies are harmonic, at Γ and transverse, with each degenerate set given once. Stability away from Γ wasn't calculated.", "The values leave out spin–orbit coupling.", "The remaining notes are on the crystal's structure and ground state.", "Without spin–orbit coupling, a narrow gap in r²SCAN+rVV10 of a compound of Sb, Te, Hg or Tl can be too wide as well as too narrow."], "caution": "Some of these results are doubtful; see the notes after them.", "values": {"static_permittivity": 12.7, "electronic_permittivity": 9.28, "ionic_permittivity": 3.4, "refractive_index": 3.05, "principal_refractive_indices": [2.838, 3.144, 3.144], "birefringence": 0.307, "reflectance_below_the_gap": 0.256, "electronic_polarisability_Å3_per_formula_unit": 40.8, "static_permittivity_tensor": [[13.9, 0, 0], [0, 13.9, 0], [0, 0, 10.3]], "electronic_permittivity_tensor": [[9.89, 0, 0], [0, 9.89, 0], [0, 0, 8.05]], "born_charges_e": [{"site": "Al1", "mean": 2.43, "tensor": [[2.81, 0.42, 0], [-0.42, 2.81, 0], [0, 0, 1.68]]}, {"site": "Al2", "mean": 2.4, "tensor": [[2.18, 0.3, 0], [-0.3, 2.18, 0], [0, 0, 2.83]]}, {"site": "Ge", "mean": 2.12, "tensor": [[2.54, -0.31, 0], [0.31, 2.54, 0], [0, 0, 1.28]]}, {"site": "Te", "mean": -1.74, "tensor": [[-1.79, -1.02, 0.12], [-0.81, -1.98, -0.81], [0.3, -0.65, -1.45]]}], "infrared_active_frequencies_cm-1": [45, 69, 82, 91, 145, 165, 253, 286, 303, 316], "permittivity_that_each_adds": [0.67, 0.07, 0.14, 0.05, 0.98, 0.15, 0.43, 0.45, 0.04, 0.41], "other_optical_frequencies_cm-1": [92, 119, 144], "highest_polar_longitudinal_frequency_cm-1": 329}, "structure": {"cell": {"a": 6.385, "c": 11.414}, "sites": [["Al", "2a", 0, 0, 0], ["Al", "2c", 0, 0.5, 0.25], ["Ge", "2b", 0, 0, 0.5], ["Te", "8g", 0.2257, 0.2365, 0.8604]], "relaxed_in": "r²SCAN+rVV10", "starting_structure": "a calculated one from the Open Quantum Materials Database"}, "ground_state": {"method": "r²SCAN+rVV10", "program": "dft", "energy_above_hull_meV_per_atom": 98, "magnetic_order": "none"}, "notes_on_the_results": {"notes": ["Of the 3.40 that the ions add to the mean permittivity, 0.98 comes from the vibration at 145 cm⁻¹ (kinetic energy 77% Ge and 23% Te), 0.67 from that at 45 cm⁻¹ (90% Te) and 0.45 from that at 286 cm⁻¹ (85% Al and 14% Te). The polar vibrations' mean frequency, weighted by what each adds and taken over inverse squares, is 87 cm⁻¹.", "The lowest optical vibration's kinetic energy is 90% Te, and the highest one's 91% Al.", "In this method a strain lowers the structure's energy, so it is mechanically unstable, and these values are for it undistorted."]}, "run_times": {"this_property": ["r²SCAN+rVV10 finite-difference Γ-point phonons with their ground state (7 atoms, 75 k-points): 23 s on 16 vCPUs (AMD EPYC).", "r²SCAN DFPT permittivity and Born charges with their ground state (7 atoms, 75 k-points, further k-points of its own for the field's response): 19 s on 16 vCPUs (Intel Xeon).", "Together these used 11 vCPU-minutes."]}}